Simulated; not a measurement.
{"formula": "K2AgAuTe2", "space_group": "P-6m2", "property": "relaxed structure and formation energy", "method": {"name": "r²SCAN+rVV10", "program": "our DFT code"}, "notes": ["A learned potential took the relaxation's first steps, and DFT finished it. No distortion of lower symmetry was looked for, except any that an order of spins or orbitals brings, so the crystal may be unstable against one.", "The values with spin–orbit coupling rest on a further run, with no atom moved. All the others leave it out. In our tests on six compounds, our DFT code and VASP differed by 0.01 eV per atom on average in the coupling's effect on the formation energy.", "The hull is built from a list of measured and predicted phases of these elements, in the same method. Most of those were relaxed by a learned potential and then loosely by DFT, which in a few left the potential's cell as it was.", "In our tests the cohesive energies of 22 transition metals missed by 0.4 eV per atom on average, and a compound carries its elements' errors in proportion.", "A label such as Te1 counts that element's sites, in the structure's order.", "The formation energy is relative to bcc K, fcc Ag, fcc Au and trigonal Te.", "Our list of phases has no other structure of this formula, so none was compared.", "r²SCAN+rVV10 puts Cu's and Ag's filled d levels too high, so such a compound's gap is typically 0.6 to 1.1 eV too narrow, and can close."], "caution": "Some of these results are doubtful; see the notes after them.", "structure": {"cell": {"a": 4.73, "c": 9.45}, "sites": [["K", "2g", 0, 0, 0.2504], ["Ag", "1c", "1/3", "2/3", 0], ["Au", "1f", "2/3", "1/3", 0.5], ["Te", "1d", "1/3", "2/3", 0.5], ["Te", "1e", "2/3", "1/3", 0]], "relaxed_in": "r²SCAN+rVV10", "before_relaxation": {"source": "a calculated one from the Open Quantum Materials Database", "space_group": "P-6m2", "cell": {"a": 4.781, "c": 9.989}, "sites": [["K", "2g", 0, 0, 0.25], ["Ag", "1c", "1/3", "2/3", 0], ["Au", "1f", "2/3", "1/3", 0.5], ["Te", "1d", "1/3", "2/3", 0.5], ["Te", "1e", "2/3", "1/3", 0]]}}, "values": {"formation_energy_eV_per_atom": -0.734, "energy_above_hull_meV_per_atom": 2, "cohesive_energy_eV_per_atom": 3.04, "band_gap_eV": 0.0, "states_at_fermi_level_per_eV_per_atom": 0.013, "unenhanced_sommerfeld_coefficient_mJ_per_K2_per_mol_of_atoms": 0.03, "density_g_per_cm3": 5.79, "volume_Å3_per_atom": 30.51, "magnetic_order": "none", "formation_energy_with_spin_orbit_eV_per_atom": -0.724, "band_gap_with_spin_orbit_eV": 0.0, "states_at_fermi_level_with_spin_orbit_per_eV_per_atom": 0.008, "dimensions_of_bonding": 3, "is_polar": false, "nearest_neighbours_Å": {"Ag–Te": 2.73, "Au–Te": 2.73, "K–Te": 3.61}, "neighbours": {"K": "6 Te at 3.61 Å, 3 Au at 3.61 Å and 3 Ag at 3.61 Å [KTe₆ octahedron, angles 82 to 98°]", "Ag": "3 Te at 2.73 Å [AgTe₃ trigonal plane]", "Au": "3 Te at 2.73 Å [AuTe₃ trigonal plane]", "Te1": "3 Au at 2.73 Å and 6 K at 3.61 Å", "Te2": "3 Ag at 2.73 Å and 6 K at 3.61 Å"}, "lowest_mixture_of_other_formulas": [{"formula": "KAgTe", "space_group": "P6_3/mmc", "share_of_atoms": 0.5, "formation_energy_eV_per_atom": -0.743, "structure_is_by_analogy": true}, {"formula": "KAuTe", "space_group": "P6_3/mmc", "share_of_atoms": 0.5, "formation_energy_eV_per_atom": -0.73, "structure_is_from": "the Materials Project"}], "energy_above_that_mixture_meV_per_atom": 2}, "notes_on_the_results": {"notes": ["The states at the Fermi level are averaged over about 0.1 eV. The mesh of k-points doesn't resolve so few, so they and the Sommerfeld coefficient are only rough.", "Through its 3 Te, Ag shares corners with 6 Ag (Ag–Te–Ag 120°). Through its 3 Te, Au shares corners with 6 Au (Au–Te–Au 120°). That count leaves out K.", "No lower state came from starting with parallel spins.", "It has no gap, as the valence and conduction bands overlap, by at least 0.05 eV.", "With spin–orbit coupling any gap is at most 0.05 eV."], "on_the_method": {"known_error": "On compounds with a large volume per atom in our tests, it missed measured formation enthalpies by 0.06 eV per atom and volumes by 1.7% on average. Its competing phases and elements may have used any of our builds. Put on one zero, their energies agreed within 0.13 meV per atom in nine of ten, but about one magnetic run in fifty ended in another state."}}, "run_times": {"relaxation_and_ground_state": ["The learned potential PET-MAD, first guess at the structure, which DFT may not use (6 atoms): 9 s on 4 vCPUs (Intel Xeon).", "Our DFT code, r²SCAN+rVV10 single point, 5 runs (6 atoms): from 8 s (256 k-points, light settings) to 12 s (256 k-points, spin-polarised, light settings) on 4 vCPUs, summing to 52 s.", "Our DFT code, r²SCAN+rVV10 relaxation (6 atoms, 256 k-points, 5 steps): 16 s on 4 vCPUs (AMD EPYC).", "Our DFT code, r²SCAN+rVV10 single point with band energies, 2 runs (6 atoms, 405 k-points): 5 s (bands at 114 k-points) and 6 s (bands at 330 k-points) on 16 vCPUs (AMD EPYC).", "Our DFT code, r²SCAN+rVV10 single point with band energies (6 atoms, 405 k-points, bands at 12 k-points): 19 s on 4 vCPUs (Intel Xeon).", "Our DFT code, r²SCAN+rVV10 single point with density of states (6 atoms, 108 k-points, 864-point k-mesh for the density of states): 19 s on 4 vCPUs (Intel Xeon).", "Our DFT code, r²SCAN+rVV10+SOC single point with density of states (6 atoms, 108 k-points, 864-point k-mesh for the density of states): 22 s on 16 vCPUs (AMD EPYC).", "Our DFT code, r²SCAN+rVV10+SOC single point with band energies (6 atoms, 108 k-points, bands at 8 k-points): 23 s on 4 vCPUs (Intel Xeon).", "Our DFT code, r²SCAN+rVV10+SOC single point with band energies (6 atoms, 108 k-points, with a search for the band edges over many further k-points): 9 s on 16 vCPUs (Intel Xeon).", "Together these used 20 vCPU-minutes."]}}